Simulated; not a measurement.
{"formula": "ScNbNi14", "space_group": "P4/mmm", "property": "orbital make-up of the electronic states", "method": {"name": "r²SCAN, with Löwdin's projections of the states", "program": "our DFT code", "known_error": "In our tests on 61 crystals, our DFT code and VASP agreed within 0.05 eV on a centre and 1 point on a share nine times in ten, but another choice of orbitals often changes a share by 10 to 60% of itself, and typically moves a centre by 0.1 eV, or by 0.3 for an early metal's d and 0.7 for a metal's p."}, "notes": ["Our DFT code projects the states on free atoms' orbitals, made orthogonal by Löwdin's method, and our own script averages over energy, so counts and shares are approximate.", "A shell's centre is the mean energy of the middle 80% of its filled states, over all its element's atoms, and its marks are the means around their 10% and 90% points. Its count includes its share of the bonds, so a formally empty shell has one too.", "Energies are from the Fermi level, and states are counted down to −12 eV, or −17 for Sc 3d and Nb 4d. A shell may have gaps between its marks, so its centre is a mean and needn't be a level. Weight in a distant band can pull a mark far out, and the centre too.", "Densities of states are of both spins, and are converged to about 5%, except beside narrow peaks and in dips. Those at the Fermi level are averaged over about 0.1 eV, so beside a steep edge they take in its tail.", "The rest of the states lies in shells that aren't named, such as most elements' outer s, or in no orbital, as between the atoms. Most metals' empty p shells aren't projected on, so their neighbours' counts and shares take in part of that weight.", "The d shell of Sc is wide enough to take in part of the neighbours' states, so its weight in the filled states and at the Fermi level can be too high.", "The remaining notes are on the crystal's structure and ground state.", "r²SCAN can give a metal moments that are too large, or that the real one lacks, and can choose the wrong order."], "values": {"filled_shells": {"Sc 3d": {"electrons_per_atom": 2.1, "centre_eV": -2.82, "lower_mark_eV": -4.9, "upper_mark_eV": -0.9}, "Nb 4d": {"electrons_per_atom": 4.4, "centre_eV": -3.41, "lower_mark_eV": -5.1, "upper_mark_eV": -1.0}, "Ni 3d": {"electrons_per_atom": 8.8, "centre_eV": -2.2, "lower_mark_eV": -4.0, "upper_mark_eV": -0.7}}, "states_at_the_fermi_level_per_eV_per_atom": 1.05, "mean_states_per_eV_per_atom_in_ranges_from_the_fermi_level": {"−1.5 to 0 eV": 1.72, "−0.3 to 0 eV": 0.92, "0 to 0.3 eV": 0.98, "0 to 1.5 eV": 0.68}, "shares_at_the_fermi_level_percent": {"Ni 3d": 90, "Nb 4d": 3, "Sc 3d": 1, "the rest": 6}, "states_at_the_fermi_level_per_eV_per_atom_of_its_element": {"Sc 3d": 0.21, "Nb 4d": 0.43, "Ni 3d": 1.09}}, "structure": {"cell": {"a": 5.059, "c": 7.114}, "sites": [["Sc", "1a", 0, 0, 0], ["Nb", "1c", 0.5, 0.5, 0], ["Ni", "1b", 0, 0, 0.5], ["Ni", "1d", 0.5, 0.5, 0.5], ["Ni", "2e", 0, 0.5, 0.5], ["Ni", "2f", 0, 0.5, 0], ["Ni", "8r", 0.2522, 0.2522, 0.2633]], "relaxed_in": "r²SCAN", "starting_structure": "a calculated one from the Alexandria database"}, "ground_state": {"method": "r²SCAN", "program": "our DFT code", "energy_above_hull_meV_per_atom": 47, "magnetic_order": "ferromagnetic"}, "notes_on_the_results": {"notes": ["Within 1.5 eV of the Fermi level the density of states, per eV and atom and averaged over about 0.1 eV, is highest (2.81) at the lower end of that range. Within 1.5 eV of the Fermi level it is lowest (0.42) at +0.55 eV."]}, "run_times": {"this_property": ["Our DFT code, r²SCAN single point with density of states (16 atoms, 245 k-points, 1,521-point k-mesh for the density of states, spin-polarised): 96 s on 16 vCPUs (Intel Xeon)."]}}